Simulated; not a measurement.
{"material": "PtSSe (Se–Pt–S from the bottom) on SnS₂, antiparallel", "series": ["One layer on SnS₂, antiparallel, on a common lattice: the upper layer changes", "PtSSe (Se–Pt–S from the bottom) on one layer, antiparallel, on a common lattice: the lower layer changes"], "method": "Plane-wave PAW DFT in VASP, with static nuclei and a dipole correction, for a free-standing stack. It's relaxed in r²SCAN+rVV10 at 400 eV and 12×12 k-points, and again in each of rev-vdW-DF2, optB86b-vdW and LDA, on that method's own lattice. The layers are strained to one lattice, at which their tensions cancel, so there is no moiré. HSE06-D3(BJ) gives single points on the r²SCAN+rVV10 structures, at 350 eV and 9×9 k-points. Levels are generalised Kohn–Sham ones, on the mesh and the lines of symmetry, or for HSE06 on its mesh and at the main method's edges and valleys. Spin–orbit coupling is left out unless it's named, and starts with spin were tried in r²SCAN+rVV10. Each layer's type of structure is assumed, and it may never have been made in that form. The whole upper layer is shifted along the cell's long diagonal, and at each shift only its mean place in the plane is held. Each stacking keeps its symmetry, which in the hollows is threefold. Barriers and stresses are read from a Fourier series through those energies and slopes. Real bilayers switch by moving their walls, so the barrier gives no coercive field. The FFT grids are set by hand, so that compared runs share them, and VASP warns wherever one is under its accurate size.", "definitions": "In the eclipsed stacking the facing anions lie over each other, and the hollow ones are a third and two thirds of the cell's long diagonal from it. A stacking's letters are its planes' sites from the bottom, with capitals for the anions and a space between layers. Two layers are parallel if the sites run the same way from the first plane of each to its second. The binding energy is against the layers alone on the same lattice, per area of one interface, and a spacing is between the facing planes of atoms. The potential's step is the electrostatic potential in the vacuum above less that below, and so is positive where the dipole points up. An electron's vacuum level is that much higher below than above. The polarisation is the dipole per area, which is ε₀ times the step. The moved electrons are those that cross the middle of a gap as the layers are put together.", "known_errors": ["Against measurements, r²SCAN+rVV10's mean absolute error, as a share of their mean, is 16% for the steps of BN's and four dichalcogenides' parallel stacks of 2 to 6 layers (chiefly Wang et al., arXiv:2108.07659, and Cao et al., arXiv:2407.20303; 14 values, mostly too low; 18% in changes between like cases, with 13 of 16 the right way; mark met); 2.8% for a BN bilayer's steps up to 1.7 GPa (arXiv:2609.30491; 5 values, mostly too high; 13% in changes between like cases, with 10 of 10 the right way; mark met); 6% for the splittings at K between the layers of WSe₂ (2 values; 36% in changes between like cases, with 1 of 1 the right way; mark met); 7% for bilayers' shear modes (10 values, mostly too low; 29% in changes between like cases, with 4 of 4 the right way; mark met); 6% for their breathing modes (7 values, mostly too low; 48% in changes between like cases, with 5 of 5 the right way; mark met); 51% for a shear wall's width in WS₂ (Weston et al., arXiv:1911.12664, who don't define it; 1 value, too high; mark missed); 0.3% for hexagonal layers' lattice constants, against their bulk crystals' (11 values, mostly too high; 2.2% in changes between like cases, with 53 of 53 the right way; mark met); 1.6% for the distances between layers' middles, against their bulk crystals' (13 values, mostly too high; 3.4% in changes between like cases, with 67 of 67 the right way; mark met). The marks are our own, and were set beforehand.", "Barriers and binding energies weren't checked against measurements. In an early sample of these bilayers, the bridge's energy differs from the RPA's by 6% (40 cases, and 30% at worst) in r²SCAN+rVV10, and by 77% (40 cases, mostly above, and 124% at worst) in HSE06-D3(BJ). Neither the RPA nor HSE06-D3(BJ) has its own spacings, on which that energy depends steeply.", "The LDA has no long-range dispersion. Its binding energies in an early sample of bilayers differ from r²SCAN+rVV10's by 34% (144 cases, mostly below, and 50% at worst).", "In an early sample, Quantum ESPRESSO differs from VASP by 7% (47 cases, mostly below, and at worst −9.9 against +1.9 mV) in the step, and 11% (56 cases, mostly below, and 18% at worst) in the bridge's energy. Each such percentage is the sum of the differences' sizes over the sum of the values'. A later case can differ by more than the sample's worst.", "A Janus layer's own step differs between the codes through Quantum ESPRESSO's potentials, which were made for PBE. In one MoSSe layer its step is 11% under VASP's with PseudoDojo's and 5% over with SG15's, while harder potentials move VASP's by under 2%.", "Band edges and gaps weren't checked against measurements. These methods' gaps, HSE06's included, are usually under a free layer's quasiparticle gap."], "doubts": ["Some of these results are doubtful; see the notes after them."], "layers_from_the_bottom": [{"layer": "SnS₂", "structure": "octahedral (T)", "r²SCAN+rVV10": {"own_lattice_constant_A": 3.655, "strain_percent": -0.69, "size_of_its_own_step_V": 0.0}}, {"layer": "PtSSe (Se–Pt–S from the bottom)", "structure": "octahedral (T)", "r²SCAN+rVV10": {"own_lattice_constant_A": 3.607, "strain_percent": 0.65, "size_of_its_own_step_V": 0.736}}], "symmetry": "The two hollow stackings aren't related by symmetry, so they can differ in energy, and their dipoles needn't be opposite.", "lattice_constant_A": {"r²SCAN+rVV10": 3.63, "rev-vdW-DF2": 3.651, "optB86b-vdW": 3.646, "LDA": 3.607}, "binding_energy_in_the_lower_hollow_meV_per_A2": {"r²SCAN+rVV10": 16.99, "LDA": 11.97}, "stackings": {"first hollow": {"sites": "AbC AcB", "spacing_A": {"r²SCAN+rVV10": 3.111, "rev-vdW-DF2": 2.98, "optB86b-vdW": 2.985, "LDA": 2.835}, "potential's_step_mV": {"r²SCAN+rVV10": -703.6, "rev-vdW-DF2": -620.1, "optB86b-vdW": -628.6, "LDA": -573.0, "HSE06-D3(BJ)": -756.1}, "upward_force_left_on_the_upper_layer_eV_per_A_per_cell": {"HSE06-D3(BJ)": -0.11}, "electrons_moved_up_1e12_per_cm2": {"r²SCAN+rVV10": [-1.72]}, "shear_mode_of_rigid_layers_per_cm": {"r²SCAN+rVV10": 16.9, "rev-vdW-DF2": 17.8, "optB86b-vdW": 17.8, "LDA": 19.6}, "breathing_mode_of_rigid_layers_per_cm": {"r²SCAN+rVV10": 29.3, "rev-vdW-DF2": 30.2, "optB86b-vdW": 30.2, "LDA": 32.2}, "gap_eV": {"r²SCAN+rVV10": 0.821, "rev-vdW-DF2": 0.502, "rev-vdW-DF2 with spin–orbit coupling": 0.4, "optB86b-vdW": 0.516, "LDA": 0.528, "HSE06": 1.29}, "valence_and_conduction_edges_against_the_vacuum_above_eV": {"r²SCAN+rVV10": [-6.653, -5.832], "rev-vdW-DF2": [-6.542, -6.041], "rev-vdW-DF2 with spin–orbit coupling": [-6.427, -6.027], "optB86b-vdW": [-6.503, -5.987], "LDA": [-6.479, -5.951], "HSE06": [-6.953, -5.664]}, "their_places": {"r²SCAN+rVV10": ["0.41 of the way from Γ to K, with 2% and 98% on the layers from the bottom", "M, with 96% and 4% on the layers from the bottom"], "rev-vdW-DF2 with spin–orbit coupling": ["0.41 of the way from Γ to K, with 2% and 98% on the layers from the bottom", "M, with 94% and 6% on the layers from the bottom"], "HSE06": ["0.41 of the way from Γ to K, with 3% and 97% on the layers from the bottom", "M, with 96% and 4% on the layers from the bottom"]}}, "second hollow": {"sites": "AbC BaC", "energy_over_the_first_hollow_meV_per_cell": {"r²SCAN+rVV10": 11.02, "optB86b-vdW": 12.68, "LDA": 17.8, "HSE06-D3(BJ)": 12.31}, "spacing_A": {"r²SCAN+rVV10": 3.153, "rev-vdW-DF2": 3.006, "optB86b-vdW": 3.019, "LDA": 2.844}, "potential's_step_mV": {"r²SCAN+rVV10": -855.8, "rev-vdW-DF2": -835.4, "optB86b-vdW": -837.2, "LDA": -851.5, "HSE06-D3(BJ)": -882.1}, "upward_force_left_on_the_upper_layer_eV_per_A_per_cell": {"HSE06-D3(BJ)": -0.112}, "electrons_moved_up_1e12_per_cm2": {"r²SCAN+rVV10": [2.83]}, "shear_mode_of_rigid_layers_per_cm": {"r²SCAN+rVV10": 14.8, "rev-vdW-DF2": 15.9, "optB86b-vdW": 15.8, "LDA": 17.9}, "breathing_mode_of_rigid_layers_per_cm": {"r²SCAN+rVV10": 27.0, "rev-vdW-DF2": 27.3, "optB86b-vdW": 27.2, "LDA": 27.7}, "gap_eV": {"r²SCAN+rVV10": 0.633, "LDA": 0.187, "HSE06": 1.145}, "valence_and_conduction_edges_against_the_vacuum_above_eV": {"r²SCAN+rVV10": [-6.658, -6.024], "LDA": [-6.489, -6.302], "HSE06": [-6.969, -5.824]}, "their_places": {"r²SCAN+rVV10": ["0.45 of the way from Γ to K, with 2% and 98% on the layers from the bottom", "M, with 98% and 2% on the layers from the bottom"], "rev-vdW-DF2 with spin–orbit coupling": ["0.41 of the way from Γ to K, with 1% and 99% on the layers from the bottom", "M, with 98% and 2% on the layers from the bottom"], "HSE06": ["0.45 of the way from Γ to K, with 3% and 97% on the layers from the bottom", "M, with 98% and 2% on the layers from the bottom"]}}, "bridge": {"sites": "midway between the hollows", "energy_over_the_first_hollow_meV_per_cell": {"r²SCAN+rVV10": 20.28, "LDA": 26.75, "HSE06-D3(BJ)": 31.61}, "spacing_A": {"r²SCAN+rVV10": 3.249, "LDA": 2.987}, "potential's_step_mV": {"r²SCAN+rVV10": -778.5, "LDA": -702.8, "HSE06-D3(BJ)": -818.4}, "upward_force_left_on_the_upper_layer_eV_per_A_per_cell": {"HSE06-D3(BJ)": -0.105}}, "eclipsed": {"sites": "AbC CbA", "energy_over_the_first_hollow_meV_per_cell": {"r²SCAN+rVV10": 75.53, "optB86b-vdW": 81.39, "LDA": 78.6, "HSE06-D3(BJ)": 127.83}, "spacing_A": {"r²SCAN+rVV10": 3.789, "rev-vdW-DF2": 3.676, "optB86b-vdW": 3.67, "LDA": 3.616}, "potential's_step_mV": {"r²SCAN+rVV10": -768.4, "rev-vdW-DF2": -733.3, "optB86b-vdW": -741.2, "LDA": -712.4, "HSE06-D3(BJ)": -807.4}, "upward_force_left_on_the_upper_layer_eV_per_A_per_cell": {"HSE06-D3(BJ)": -0.087}}}, "sliding_between_the_hollows": {"change_in_the_step_from_the_first_to_the_second_mV": {"r²SCAN+rVV10": -152.1, "rev-vdW-DF2": -215.3, "optB86b-vdW": -208.7, "LDA": -278.5, "HSE06-D3(BJ)": -126.1}, "half_the_change_in_polarisation_pC_per_m": {"r²SCAN+rVV10": 0.674, "rev-vdW-DF2": 0.953, "optB86b-vdW": 0.924, "LDA": 1.233, "HSE06-D3(BJ)": 0.558}, "methods_agree_on_that_change's_sign": "yes", "methods_agree_on_the_lower_hollow": "yes", "barrier_from_the_lower_hollow_meV_per_cell": {"r²SCAN+rVV10": 20.9, "LDA": 28.57}, "barrier_from_the_lower_hollow_meV_per_A2": {"r²SCAN+rVV10": 1.832, "LDA": 2.535}, "barrier_from_the_higher_hollow_meV_per_cell": {"r²SCAN+rVV10": 9.88, "LDA": 10.77}, "largest_shear_stress_out_of_the_lower_hollow_MPa": {"r²SCAN+rVV10": 386.0, "optB86b-vdW": 417.0, "LDA": 502.0}}, "r²SCAN+rVV10_along_the_long_diagonal": {"shift_from_the_eclipsed_stacking_A": [0.0, 1.048, 2.096, 2.62, 3.143, 3.667, 4.191, 5.239], "energy_meV_per_cell": [75.53, 48.8, 0.0, 10.1, 20.28, 17.84, 11.02, 51.28], "spacing_A": [3.789, 3.509, 3.111, 3.18, 3.249, 3.213, 3.153, 3.528], "potential's_step_mV": [-768.4, -762.0, -703.6, -729.3, -778.5, -828.6, -855.8, -788.4]}, "r²SCAN+rVV10_structure_in_the_first_hollow": {"cell_A": [[3.1435, -1.8149, 0.0], [3.1435, 1.8149, 0.0], [0.0, 0.0, 23.0]], "fractional_positions": {"S": "0.0000 0.0000 0.3127; 0.6667 0.6667 0.4411; 0.3333 0.3333 0.6873", "Sn": "0.3333 0.3333 0.3768", "Se": "0.0000 0.0000 0.5764", "Pt": "0.6667 0.6667 0.6345"}}, "notes_on_the_results": {"doubts": ["In rev-vdW-DF2 with spin–orbit coupling the gap in the second hollow is under 0.15 eV, or closed (bands that overlap can show as a negative gap, or as a small positive one). So small a gap is rough, since the k-mesh and the smearing can move it by a few hundredths of an eV or more."]}, "run_times": ["r²SCAN+rVV10 relaxation in VASP, 15 runs (3 to 6 atoms): 53 to 329 s each on 8 vCPUs (AMD EPYC, Intel Xeon).", "r²SCAN+rVV10 relaxation in VASP, 6 runs (6 atoms): 281 to 684 s each on 16 vCPUs (AMD EPYC, Intel Xeon).", "r²SCAN+rVV10 single point and bands in VASP, 2 runs (6 atoms): 114 to 200 s each on 16 vCPUs (AMD EPYC).", "r²SCAN+rVV10 single points in VASP, 2 runs (6 atoms): 351 to 529 s each on 8 vCPUs (AMD EPYC).", "rev-vdW-DF2 relaxation in VASP, 18 runs (3 to 6 atoms): 47 to 449 s each on 8 vCPUs (AMD EPYC, Intel Xeon).", "rev-vdW-DF2 single point and bands in VASP, 2 runs (6 atoms): 85 to 123 s each on 8 vCPUs (Intel Xeon).", "rev-vdW-DF2 single point and bands with spin–orbit coupling in VASP, 2 runs (6 atoms): 286 s each on 16 vCPUs (AMD EPYC).", "rev-vdW-DF2 single points in VASP, 2 runs (6 atoms): 267 to 732 s each on 8 vCPUs (AMD EPYC).", "optB86b-vdW relaxation in VASP, 18 runs (3 to 6 atoms): 34 to 485 s each on 8 vCPUs (AMD EPYC, Intel Xeon).", "optB86b-vdW single point and bands in VASP, 2 runs (6 atoms): 92 to 102 s each on 8 vCPUs (AMD EPYC, Intel Xeon).", "optB86b-vdW single points in VASP, 2 runs (6 atoms): 176 to 464 s each on 8 vCPUs (AMD EPYC).", "LDA relaxation in VASP, 18 runs (3 to 6 atoms): 21 to 621 s each on 8 vCPUs (AMD EPYC, Intel Xeon).", "LDA single point and bands in VASP, 2 runs (6 atoms): 61 to 62 s each on 8 vCPUs (AMD EPYC, Intel Xeon).", "LDA single points in VASP, 2 runs (6 atoms): 212 to 264 s each on 8 vCPUs (AMD EPYC).", "HSE06-D3(BJ) single point in VASP, 4 runs (6 atoms): 509 to 1,185 s each on 32 vCPUs (AMD EPYC, Intel Xeon).", "r²SCAN+rVV10 single points with spin in VASP, 2 runs (6 atoms): 274 to 280 s each on 8 vCPUs (AMD EPYC).", "r²SCAN+rVV10 single points of the layers, together and alone, in VASP, 2 runs (6 atoms): 210 to 213 s each on 8 vCPUs (AMD EPYC)."]}